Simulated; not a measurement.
{"formula": "Cs2Hg2SnBr4", "space_group": "I4/mmm", "property": "electric field gradients and quadrupole couplings", "method": {"name": "r²SCAN+rVV10", "program": "dft", "known_error": "In our tests on 74 crystals, 83 quadrupole couplings of various elements lay typically 10% from the measured ones, and within 25% four times in five, though small ones can be far off."}, "notes": ["The gradients are for atoms at rest. Vzz is the tensor's principal value of largest size. A coupling is the size of eQVzz/h, for the isotope's tabulated quadrupole moment Q (Stone, IAEA, INDC(NDS)-0833, 2021). The gradients are calculated with harder PAW data than usual, which can change the gradients at elements other than Hg by about a tenth.", "Spin–orbit coupling is left out, which can move the gradients at and beside Hg and Sn. In our tests it moved some heavy elements' by next to nothing, and Bi's in Bi₂Se₃ by over half."], "caution": "The crystal's structure or ground state is in some doubt; see the notes after the results.", "values": {"sites": {"Cs": {"Vzz_1e21_V_per_m2": 2.99, "asymmetry": 0.0, "isotope": "133Cs", "quadrupole_coupling_size_MHz": 0.248, "highest_NQR_line_MHz": 0.053}, "Sn": {"Vzz_1e21_V_per_m2": -21.5, "asymmetry": 0.0}, "Br": {"Vzz_1e21_V_per_m2": 14.5, "asymmetry": 0.11, "isotope": "79Br", "quadrupole_coupling_size_MHz": 109, "highest_NQR_line_MHz": 54.4}}}, "structure": {"cell": {"a": 8.544, "c": 8.591}, "sites": [["Cs", "4d", 0, 0.5, 0.25], ["Hg", "4e", 0, 0, 0.336], ["Sn", "2a", 0, 0, 0], ["Br", "8h", 0.2405, 0.2405, 0]], "relaxed_in": "r²SCAN+rVV10", "starting_structure": "a calculated one from the Alexandria database"}, "ground_state": {"method": "r²SCAN+rVV10", "program": "dft", "energy_above_hull_meV_per_atom": 27, "magnetic_order": "none"}, "notes_on_the_results": {"notes": ["The remaining notes are on the crystal's structure and ground state.", "The ground state's bands, in r²SCAN+rVV10, touch or overlap only slightly, and that functional can close a real gap."]}, "run_times": {"this_property": ["r²SCAN+rVV10 single point with electric field gradients (9 atoms, 5×5×5 k-mesh, 800 eV cutoff): 94 s on 4 vCPUs (Intel Xeon)."]}}